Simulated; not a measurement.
{"formula": "CoHfF6", "space_group": "R-3", "property": "band gap", "method": {"name": "HSE06, without phonons or spin–orbit coupling, but for the values that name the coupling", "program": "dft", "known_error": "In our tests on 44 magnetic insulators of 3d metals, HSE06 missed the measured gap, mostly an edge of absorption, by 0.7 eV on average, and was usually too wide."}, "notes": ["Whether the gap is direct is judged in the zone of the magnetic cell, which is twice as large as the crystal's primitive cell and folds its bands.", "Excitations within a partly filled d shell can absorb light far below this gap.", "That is with the moments along c, and is only an estimate, since a magnet's band edges may be other states in the two methods.", "The remaining notes are on the crystal's structure and ground state.", "r²SCAN+U can choose the wrong magnetic order, or give one to a crystal that really has none."], "structure": {"cell": {"a": 5.443, "c": 13.874}, "sites": [["Co", "3a", 0, 0, 0], ["Hf", "3b", 0, 0, 0.5], ["F", "18f", 0.004, 0.4071, 0.2499]], "relaxed_in": "r²SCAN+U (U = 2.3 eV on Co)", "starting_structure": "a calculated one from the Alexandria database"}, "values": {"band_gap_eV": 5.21, "gap_type": "indirect", "least_direct_gap_eV": 5.26, "band_gap_with_spin_orbit_eV": 5.21, "sizes_of_the_largest_moments_within_atomic_spheres_μB": {"Co": 2.67}}, "ground_state": {"method": "r²SCAN+U", "program": "dft", "energy_above_hull_meV_per_atom": 15, "band_gap_eV": 4.06, "band_gap_with_spin_orbit_eV": 4.06, "magnetic_order": "antiferromagnetic"}, "notes_on_the_results": {"notes": ["Spin–orbit coupling doesn't change the gap in r²SCAN+U on this structure, and so is taken not to change HSE06's."]}, "run_times": {"this_property": ["HSE06 single point with band energies (16 atoms, 24 k-points, bands at 4 k-points, spin-polarised): 68 s on 16 vCPUs (AMD EPYC)."]}}